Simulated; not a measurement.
{"formula": "Bi2Po2Se", "space_group": "R-3m", "property": "effective masses", "method": {"name": "r²SCAN+rVV10 without spin–orbit coupling or phonons, as the bare bands' conductivity masses, averaged over each edge's carriers at 300 K", "program": "The DFT code and BoltzTraP2 26.3.1", "known_error": "In our tests on two lead chalcogenides, of whose gaps spin–orbit coupling takes much, masses without it were about four times the measured ones or more."}, "notes": ["A carrier's mass is the harmonic mean over directions.", "The distance to the next band is the least at one k-point, among the states within 0.1 eV of the edge.", "A density-of-states mass gives the effective density of states at 300 K, and can lie under the conductivity mass where a band isn't parabolic.", "The remaining notes are on the crystal's structure and ground state.", "Nearly all the compounds of Po from which the hull is built are copies of like elements' compounds, so a missing competing phase is likelier than usual.", "Without spin–orbit coupling, the gap in r²SCAN+rVV10 of a compound of Pb, Bi or Po can be far wider than the real one, as it is in PbTe and Bi₂Te₃.", "With spin–orbit coupling a gap in r²SCAN+rVV10 is usually too narrow, so it needn't be nearer the real one than the gap without."], "caution": "Some of these results are doubtful; see the notes after them.", "structure": {"cell": {"a": 4.368, "c": 31.003}, "sites": [["Bi", "6c", 0, 0, 0.3917], ["Po", "6c", 0, 0, 0.2156], ["Se", "3a", 0, 0, 0]], "relaxed_in": "r²SCAN+rVV10", "starting_structure": "a guess, made by putting other elements into another crystal's structure, with its cell estimated from like compounds, by learned potentials and a fit to DFT's volumes"}, "values": {"electron_mass_mₑ": 0.063, "electron_masses_by_direction_mₑ": {"in the ab plane": 0.063, "along c": 0.062}, "electron_density_of_states_mass_mₑ": 0.053, "effective_density_of_conduction_states_at_300_K_per_cm3": 3.1e+17, "conduction_bottom_at": "Γ", "distance_to_the_next_conduction_band_eV": 0.91, "hole_mass_mₑ": 0.12, "hole_masses_by_direction_mₑ": {"in the ab plane": 0.15, "along c": 0.087}, "hole_density_of_states_mass_mₑ": 0.11, "effective_density_of_valence_states_at_300_K_per_cm3": 8.7e+17, "valence_top_at": "Γ", "distance_to_the_next_valence_band_eV": 0.58}, "ground_state": {"method": "r²SCAN+rVV10", "program": "dft", "energy_above_hull_meV_per_atom": 0, "magnetic_order": "none"}, "notes_on_the_results": {"notes": ["Spin–orbit coupling, which is left out, takes much of HSE06's gap, so the real masses may be far from these, and even several times lighter.", "With spin–orbit coupling HSE06 leaves little or no gap, so the real crystal may be a semimetal without these band edges.", "The remaining notes are on the crystal's structure and ground state.", "Spin–orbit coupling takes the ground state's density of states at the Fermi level from 0.00 to 0.03 per eV per atom."]}, "run_times": {"this_property": ["r²SCAN+rVV10 single point with band energies, 2 runs (5 atoms, 144 k-points): 10 s (bands at 48 k-points) and 15 s (bands at 162 k-points) on 4 vCPUs (AMD EPYC).", "r²SCAN+rVV10 single point with band energies, 4 runs (5 atoms, 144 k-points): from 9 s to 13 s (both of those: bands at 320 k-points) on 16 vCPUs (AMD EPYC), summing to 47 s.", "BoltzTraP2, band interpolation and Boltzmann transport (5 atoms, 3 bands, 666 irreducible k-points): 36 s on 4 vCPUs (Intel Xeon).", "Together these used 17 vCPU-minutes."]}}